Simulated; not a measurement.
{"formula": "Nd2GeO5", "space_group": "P2_1/c", "property": "pair of antisites", "of": {"defect": "Ge and Nd on each other's sites", "charge": 0}, "method": {"name": "r²SCAN supercell, relaxed in a fixed cell", "program": "our DFT code", "known_error": "It wasn't checked against measurement; in our tests larger cells changed it by up to 0.52 eV, and may change it by more where the two atoms aren't neighbours or leave their sites."}, "notes": ["Only the neutral defect was calculated, though in a crystal with a gap a charged one may cost less.", "An element's sites are numbered in the order in which the structure lists them.", "The remaining notes are on the crystal's structure and ground state.", "Nd is calculated as trivalent, with its 4f electrons held in the core, so their moment and levels are left out. Its PAW file is pslibrary's, regenerated with an added f projector that was set by agreement with VASP.", "The gap in r²SCAN is usually too narrow, but the 4f levels that are left out, above all Pr's and Tb's, can really lie inside a wide gap, and make the real one narrower still."], "caution": "The crystal's structure or ground state is in some doubt; see the notes after the results.", "structure": {"cell": {"a": 9.501, "b": 7.269, "c": 7.015, "beta": 106.45}, "sites": [["Nd", "4e", 0.0256, 0.1268, 0.2328], ["Nd", "4e", 0.3759, 0.1378, 0.0656], ["Ge", "4e", 0.3001, 0.5894, 0.0313], ["O", "4e", 0.1103, 0.6329, 0.9919], ["O", "4e", 0.1139, 0.1177, 0.9429], ["O", "4e", 0.2892, 0.081, 0.344], ["O", "4e", 0.3848, 0.0508, 0.7341], ["O", "4e", 0.3943, 0.7128, 0.5154]], "relaxed_in": "r²SCAN", "starting_structure": "a calculated one from the Materials Project"}, "values": {"energy_to_exchange_two_nearby_atoms_eV": null}, "ground_state": {"method": "r²SCAN", "program": "our DFT code", "energy_above_hull_meV_per_atom": 0, "magnetic_order_without_4f_moments": "none"}, "notes_on_the_results": {"notes": ["Its energy isn't settled. Of the 14 atoms over 5.0 Å away, it moves 1 by more than the 0.5 Å that is allowed. The largest such move is O's 0.76 Å, so the supercell may be too small for it, or the crystal unstable. In a supercell of 64 atoms that repeats every 10.1 Å, the calculation gave 4.25 eV for the exchange of Ge–Nd1 (3.25 Å). A lone swap's energy in this crystal may be very different, so nothing here counts as a value. A learned potential (PET-OMat) gave DFT its first guess.", "The remaining notes are on the crystal's structure and ground state.", "Learned potentials relaxed some other structures of this formula and put them higher, and DFT didn't calculate them, so one may still be lower."]}, "run_times": {"this_property": ["The learned potential PET-OMat, relaxations of a supercell with an antisite pair (64 atoms, 3 defect positions): 2.2 min on 16 vCPUs (Intel Xeon).", "Our DFT code, r²SCAN relaxation in a fixed cell, 7 runs (64 atoms, 9 k-points): from 29 s (6 steps) to 59 s (11 steps) on 16 vCPUs (AMD EPYC), summing to 5.2 min.", "Our DFT code, r²SCAN single point, 16 runs: from 10 s (32 atoms, 36 k-points) to 47 s (64 atoms, 18 k-points) on 16 vCPUs, summing to 9.7 min.", "Our DFT code, r²SCAN single point (32 atoms, 18 k-points): 16 s on 4 vCPUs (Intel Xeon).", "Together these used 4.6 vCPU-hours.", "Its runs, timed or not, include those on the perfect crystal."]}}